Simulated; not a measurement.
{"title": "Bi (adatom) + Si (top layer) → Bi (top layer) + Si (adatom), on Si(001)-2×1, strained by −1.5% in its plane, with its path", "sort": "an adatom's exchange into the top layer", "process": "epitaxy on Si from the vapour, or its doping, pretreatment or contamination", "equation": "Bi (adatom) + Si (top layer) → Bi (top layer) + Si (adatom)", "surface": "Si(001)-2×1, strained by −1.5% in its plane: rows of dimers, eight to a cell. It is clean. Before the step it holds one adatom, in the lowest place that was found outside the top layer. The displaced atom ends wherever the lowest path that was found leaves it, which needn't be its own lowest place.", "series": [{"series": "an adatom's exchange into the top layer, as the dopant changes (crystal: Si; face: (001)-2×1; cover: none; strain: strained by −1.5% in its plane)", "what_changes": "the dopant", "here": "Bi"}, {"series": "an adatom's exchange into the top layer, as the strain changes (dopant: Bi; crystal: Si; face: (001)-2×1; cover: none)", "what_changes": "the strain", "here": "strained by −1.5% in its plane"}], "method": {"slab": "The slab has 7 atomic layers, and was built, before its strain, at the bulk's r²SCAN+rVV10 lattice constants. Its lowest two layers are held, as is the underside's ending of H. The top's reconstruction and cover were chosen, and weren't tested against others. For this record DFT relaxed all but the 64 held atoms of the slab's 145 (BiSi₁₁₂H₃₂), in a periodic cell of 15.14 by 15.14 Å at 90° (2.29 nm²) that is 25 Å high.", "dft": "Plane-wave PAW DFT in our DFT code, with a cutoff of 510 eV (around which the plane waves fade out), the single k-point (0.25, 0.25), Gaussian smearing of 0.02 eV and a dipole correction. Structures were converged on r²SCAN+rVV10's own forces, to 0.03 eV/Å unless a doubt says otherwise, by our optimiser, in which a learned potential only chooses the next point. Each energy is then a single point with a search for lower electronic states, magnetic ones included. The values in HSE06-D3(BJ), rev-vdW-DF2 and RPBE are such single points on r²SCAN+rVV10's structures, and not those methods' own minima or saddles. RPBE has no dispersion term, so can put a state that dispersion binds, as it does a large adsorbed molecule, far too high.", "search": "Paths were searched with the potential PET-MAD (PET-MAD-S 1.6, learned from r²SCAN without spin), with D3(BJ) added. It relaxed 32 chains of images to 8 given ends, and found 31 paths, repeats included. DFT's path ran on past the finished exchange, to an end that was little or no lower, and that tail is left out. 7 of the lowest paths were then tried in DFT. The record gives one that runs downhill from the gas if there is one, and otherwise the lowest, preferring those without side reactions. Each saddle has a negative curvature in DFT, and was followed down on both sides. A lower path, or another reaction altogether, may exist.", "zero_point_terms": "They are harmonic, from the vibrations of 8 atoms at and around the reacting bonds, with all the others held. Each is for r²SCAN+rVV10's own states, and needn't suit a method whose value is between others.", "warnings": "The optimiser's points go through the program's interface for dynamics, which can warn of a trajectory's energy whenever the search jumps to an unrelated structure. A real change of electronic state at a given structure shows against its single point, and is then listed as a doubt."}, "known_errors": ["This sort of step hasn't been checked against measurements. Where 17 of our saddles' energies from the gas were set against experiments, mostly for small molecules on silicon and metals, r²SCAN+rVV10 was off by 0.38 eV on average (70% of their mean size), and too low in 16. On the same structures the error was 0.30 eV (55%) in rev-vdW-DF2, 0.28 eV (51%) in RPBE.", "In 94 random steps of this kind, a second search with two to four times the tries found a path more than 0.1 eV lower, or one with no barrier, in 6, where barriers averaged 1.0 eV. Six slower ones hadn't ended, and neither search can find a mechanism that wasn't among its routes.", "On our structures, mostly of non-metals, VASP's single points repeated 133 of r²SCAN+rVV10's barriers to 0.008 eV on average (1% of their mean size), and 159 reaction energies to 0.012 eV (1%). A finer k-mesh moved such values by under 0.01 eV on average (under 1%), and by 0.17 eV at most.", "Energies are electronic ones, extrapolated to no smearing, with no zero-point, thermal or entropy terms and no spin–orbit coupling. They hold for this slab and coverage, and the slab's size wasn't varied for this case."], "doubts": ["Some of these results are doubtful; see the notes after them."], "reacting_bonds": {"site_and_mechanism": "the Bi adatom takes a top Si atom's place, and pushes it out onto the surface"}, "outcome": "5 saddles were found on the path.", "values": [{"quantity": "barrier", "definition": "The energy of saddle 5 less that of the surface before the step. It's the path's largest rise from a minimum to a later saddle.", "eV": {"r²SCAN+rVV10": 1.38, "HSE06-D3(BJ)": 1.29, "rev-vdW-DF2": 1.15, "RPBE": 1.38}, "agreement": "The slab's 3 methods with dispersion span 0.23 eV, or 17% of r²SCAN+rVV10's value.", "zero_point_term_to_add_eV": {"r²SCAN+rVV10": -0.04}}, {"quantity": "reverse barrier", "definition": "The energy of saddle 5 less that of the path's end. It's the largest such rise on the way back from the path's end.", "eV": {"r²SCAN+rVV10": 1.51, "HSE06-D3(BJ)": 1.48, "rev-vdW-DF2": 1.28, "RPBE": 1.29}, "agreement": "The slab's 3 methods with dispersion span 0.23 eV, or 15% of r²SCAN+rVV10's value.", "zero_point_term_to_add_eV": {"r²SCAN+rVV10": -0.03}}, {"quantity": "reaction energy", "definition": "The energy of the path's end less that of the surface before the step. It's negative where the step releases energy. The product is the minimum in which this path ends, and may not be the lowest.", "eV": {"r²SCAN+rVV10": -0.13, "HSE06-D3(BJ)": -0.19, "rev-vdW-DF2": -0.13, "RPBE": 0.08}, "agreement": "The slab's 3 methods with dispersion agree on the sign, and span 0.06 eV, or 46% of r²SCAN+rVV10's value. RPBE, without dispersion, has the opposite sign to r²SCAN+rVV10.", "zero_point_term_to_add_eV": {"r²SCAN+rVV10": -0.01}}], "rate_constants": {"about": "log₁₀ of rates in s⁻¹ over one saddle at one site, by harmonic transition-state theory. Each takes its method's energies, and r²SCAN+rVV10's quantum vibrations of the atoms that the zero-point terms cover, with those under 50 cm⁻¹ raised to that. The spread is that of the methods with dispersion. It isn't the whole error, since tunnelling, other paths, anharmonic motion and the other atoms' entropy are left out. None is given where a barrier is too low for the theory, or from a molecule that the method binds by under 3kT. They haven't been checked against measurements, and aren't rates of growth or etching.", "tables": [{"of": "From the surface before the step over saddle 5.", "rates": [{"celsius": 400, "log10_per_second": {"r²SCAN+rVV10": 3.2, "HSE06-D3(BJ)": 3.9, "rev-vdW-DF2": 5.0, "RPBE": 3.2}, "spread_in_decades": 1.8}, {"celsius": 600, "log10_per_second": {"r²SCAN+rVV10": 5.5, "HSE06-D3(BJ)": 6.1, "rev-vdW-DF2": 6.9, "RPBE": 5.6}, "spread_in_decades": 1.4}, {"celsius": 800, "log10_per_second": {"r²SCAN+rVV10": 7.0, "HSE06-D3(BJ)": 7.5, "rev-vdW-DF2": 8.1, "RPBE": 7.1}, "spread_in_decades": 1.1}, {"celsius": 1000, "log10_per_second": {"r²SCAN+rVV10": 8.0, "HSE06-D3(BJ)": 8.4, "rev-vdW-DF2": 9.0, "RPBE": 8.1}, "spread_in_decades": 1.0}]}, {"of": "Backwards from the path's end over saddle 5.", "rates": [{"celsius": 400, "log10_per_second": {"r²SCAN+rVV10": 2.1, "HSE06-D3(BJ)": 2.3, "rev-vdW-DF2": 3.9, "RPBE": 3.7}, "spread_in_decades": 1.8}, {"celsius": 600, "log10_per_second": {"r²SCAN+rVV10": 4.7, "HSE06-D3(BJ)": 4.9, "rev-vdW-DF2": 6.1, "RPBE": 6.0}, "spread_in_decades": 1.4}, {"celsius": 800, "log10_per_second": {"r²SCAN+rVV10": 6.3, "HSE06-D3(BJ)": 6.5, "rev-vdW-DF2": 7.4, "RPBE": 7.3}, "spread_in_decades": 1.1}, {"celsius": 1000, "log10_per_second": {"r²SCAN+rVV10": 7.5, "HSE06-D3(BJ)": 7.6, "rev-vdW-DF2": 8.4, "RPBE": 8.3}, "spread_in_decades": 0.9}]}]}, "notes": ["HSE06-D3(BJ)'s values are less sure, since the program warned of the surface before the step, saddle 1, saddle 2, saddle 3, saddle 4, saddle 5 and the path's end (dispersion reference change, gap may close).", "rev-vdW-DF2's values are less sure, since the program warned of saddle 1 (unconfirmed state).", "RPBE's values are less sure, since the program warned of saddle 1 (unconfirmed state)."], "states": {"about": "All of these are r²SCAN+rVV10's, unless a key names another method. An atom's number is its place in the cell, and a bonded neighbour is any atom within about 1.3 times the sum of the covalent radii, which at a saddle can be a mere contact. Energies count from the surface before the step, with any arriving gas far away. An imaginary wavenumber is from DFT's curvature along a direction that the optimiser's model gave, so its size is a lower limit. Bader's charges are left out where their basins were doubtful, and on a slab with covalent bonds between like atoms, where their signs can mislead. Löwdin's are on another scale, and are too positive by the electrons that their orbitals miss, as their mean shows. Atoms' moments are Hirshfeld's. A slab's gap and edges are those of the whole thin slab at its k-points, surface states and underside included, so they aren't the material's own. Those points omit Γ, so they can overstate even the slab's gap, and serve only to compare states. The dipole is the whole cell's, and is positive where its positive end is on top.", "in_order": [{"state": "the surface before the step", "is": "a minimum", "energy_eV": 0.0, "bonded_neighbours_Å": {"Si15": "Si27 2.34, Si31 2.34, Si16 2.37, Bi145 2.68", "Bi145": "Si16 2.66, Si15 2.68"}, "loewdin_charges_e": {"Si15": 0.0, "Bi145": 0.2, "mean of all atoms": 0.04}, "moments_muB": {"cell": 1.0, "Bi145": 0.82}, "gap_eV": {"r²SCAN+rVV10": 0.74, "HSE06-D3(BJ)": 1.12}, "band_edges_from_the_vacuum_eV": {"r²SCAN+rVV10": {"highest_filled": -5.16, "lowest_empty": -4.42}, "HSE06-D3(BJ)": {"highest_filled": -5.33, "lowest_empty": -4.2}}, "dipole_e_Å": -0.01}, {"state": "the path's start", "is": "a minimum", "energy_eV": 0.0}, {"state": "saddle 1", "is": "a saddle", "energy_eV": 0.27, "imaginary_wavenumber_per_cm": 59, "bonded_neighbours_Å": {"Si15": "Si27 2.30, Si31 2.34, Si16 2.35, Bi145 2.71", "Bi145": "Si15 2.71, Si16 2.84, Si11 2.91"}, "loewdin_charges_e": {"Si15": 0.01, "Bi145": 0.23, "mean of all atoms": 0.04}, "moments_muB": {"cell": 1.0, "Si7": 0.15, "Si12": 0.15, "Bi145": 0.15}, "gap_eV": {"r²SCAN+rVV10": 0.28, "HSE06-D3(BJ)": 0.44}, "dipole_e_Å": 0.02, "other_bonds_since_the_reactants": "Si11–Bi145 formed"}, {"state": "intermediate 1", "is": "a minimum", "energy_eV": 0.18, "other_bonds_since_the_reactants": "Si11–Bi145 formed"}, {"state": "saddle 2", "is": "a saddle", "energy_eV": 0.28, "imaginary_wavenumber_per_cm": 40, "bonded_neighbours_Å": {"Si15": "Si27 2.31, Si16 2.35, Si31 2.35, Bi145 2.72", "Bi145": "Si15 2.72, Si11 2.78"}, "loewdin_charges_e": {"Si15": 0.0, "Bi145": 0.18, "mean of all atoms": 0.04}, "moments_muB": {"cell": -1.0, "Bi145": 0.56, "Si12": -0.53, "Si16": -0.41}, "gap_eV": {"r²SCAN+rVV10": 0.61, "HSE06-D3(BJ)": 0.94}, "dipole_e_Å": -0.03, "other_bonds_since_the_reactants": "Si11–Bi145 formed, and Si16–Bi145 parted"}, {"state": "intermediate 2", "is": "a minimum", "energy_eV": 0.12, "other_bonds_since_the_reactants": "Si11–Bi145 and Si27–Bi145 formed, and Si16–Bi145 parted"}, {"state": "saddle 3", "is": "a saddle", "energy_eV": 0.24, "imaginary_wavenumber_per_cm": 166, "bonded_neighbours_Å": {"Si15": "Si16 2.36, Si31 2.37, Si27 2.39, Bi145 2.70", "Bi145": "Si15 2.70, Si11 2.71, Si27 2.90"}, "loewdin_charges_e": {"Si15": 0.03, "Bi145": 0.23, "mean of all atoms": 0.04}, "moments_muB": {"cell": 1.0, "Si12": 0.54, "Bi145": 0.32, "Si16": -0.3}, "gap_eV": {"r²SCAN+rVV10": 0.34, "HSE06-D3(BJ)": 0.56}, "dipole_e_Å": -0.06, "other_bonds_since_the_reactants": "Si11–Bi145 and Si27–Bi145 formed, and Si16–Bi145 parted"}, {"state": "intermediate 3", "is": "a minimum", "energy_eV": 0.12, "other_bonds_since_the_reactants": "Si11–Bi145 and Si27–Bi145 formed, and Si16–Bi145 parted"}, {"state": "saddle 4", "is": "a saddle", "energy_eV": 1.34, "imaginary_wavenumber_per_cm": 72, "bonded_neighbours_Å": {"Si15": "Si16 2.28, Si31 2.52, Bi145 2.55", "Bi145": "Si15 2.55, Si27 2.74, Si31 2.90"}, "loewdin_charges_e": {"Si15": 0.15, "Bi145": 0.28, "mean of all atoms": 0.04}, "moments_muB": {"cell": 1.0, "Si15": 0.29, "Bi145": 0.18}, "gap_eV": {"r²SCAN+rVV10": 0.39, "HSE06-D3(BJ)": 0.66}, "dipole_e_Å": -0.18, "other_bonds_since_the_reactants": "Si27–Bi145 and Si31–Bi145 formed, and Si15–Si27 and Si16–Bi145 parted"}, {"state": "intermediate 4", "is": "a minimum", "energy_eV": 1.2, "other_bonds_since_the_reactants": "Si3–Si15, Si27–Bi145 and Si31–Bi145 formed, and Si15–Si27 and Si16–Bi145 parted"}, {"state": "saddle 5", "is": "a saddle", "energy_eV": 1.38, "imaginary_wavenumber_per_cm": 63, "bonded_neighbours_Å": {"Si15": "Si16 2.30, Si3 2.77, Bi145 2.70", "Bi145": "Si27 2.67, Si15 2.70, Si31 2.71"}, "loewdin_charges_e": {"Si15": 0.01, "Bi145": 0.21, "mean of all atoms": 0.04}, "moments_muB": {"cell": 1.0, "Si16": 0.24, "Si3": 0.2}, "gap_eV": {"r²SCAN+rVV10": 0.43, "HSE06-D3(BJ)": 0.67}, "dipole_e_Å": -0.22, "other_bonds_since_the_reactants": "Si3–Si15, Si27–Bi145 and Si31–Bi145 formed, and Si15–Si27, Si15–Si31 and Si16–Bi145 parted"}, {"state": "the path's end", "is": "a minimum", "energy_eV": -0.13, "bonded_neighbours_Å": {"Si15": "Si16 2.35, Si4 2.36, Si32 2.42", "Bi145": "Si31 2.66, Si27 2.67, Si16 2.74"}, "loewdin_charges_e": {"Si15": 0.01, "Bi145": 0.18, "mean of all atoms": 0.04}, "moments_muB": {"cell": 1.0, "Si3": 0.56}, "gap_eV": {"r²SCAN+rVV10": 0.73, "HSE06-D3(BJ)": 1.1}, "dipole_e_Å": -0.15, "other_bonds_since_the_reactants": "Si4–Si15, Si15–Si32, Si27–Bi145 and Si31–Bi145 formed, and Si15–Si27, Si15–Si31 and Si15–Bi145 parted"}]}, "structures": {"about": "Positions in Å of the reacting groups and the atoms that hold them, with the vacuum along +z. The slab is periodic in its plane, so two bonded atoms may be printed a cell apart. The minima and saddles are r²SCAN+rVV10's.", "the path's start": "Si3 8.10 15.13 15.40; Si4 10.31 15.19 14.65; Si11 8.10 7.58 15.40; Si15 8.20 11.36 14.98; Si16 10.57 11.36 15.03; Si27 7.67 9.36 13.88; Si31 7.67 13.35 13.88; Si32 11.27 13.24 13.85; Bi145 9.35 11.35 17.39", "saddle 1": "Si3 8.10 15.16 15.43; Si4 10.31 15.12 14.69; Si11 8.31 7.80 15.20; Si15 8.22 11.29 14.89; Si16 10.56 11.16 15.10; Si27 7.69 9.44 13.64; Si31 7.65 13.36 13.95; Si32 11.26 13.15 13.99; Bi145 8.97 9.91 17.10", "saddle 2": "Si3 8.11 15.16 15.40; Si4 10.31 15.15 14.67; Si11 8.35 7.81 15.13; Si15 8.17 11.28 14.96; Si16 10.51 11.24 15.03; Si27 7.71 9.46 13.61; Si31 7.64 13.34 13.95; Si32 11.28 13.18 13.95; Bi145 8.38 9.71 17.17", "saddle 3": "Si3 8.13 15.13 15.41; Si4 10.34 15.15 14.65; Si11 8.33 7.67 15.09; Si15 8.37 11.28 15.04; Si16 10.72 11.36 15.22; Si27 7.69 9.45 13.66; Si31 7.67 13.28 13.97; Si32 11.27 13.19 13.87; Bi145 6.88 9.51 16.45", "saddle 4": "Si3 8.17 15.15 15.40; Si4 10.37 15.12 14.63; Si11 8.15 7.56 15.37; Si15 9.12 11.80 15.36; Si16 11.36 11.37 15.41; Si27 7.61 9.35 13.91; Si31 7.71 13.34 13.97; Si32 11.35 13.15 13.86; Bi145 6.65 11.23 15.65", "saddle 5": "Si3 8.33 14.98 15.30; Si4 10.49 15.22 14.53; Si11 8.09 7.52 15.36; Si15 9.14 12.57 16.39; Si16 10.80 11.57 15.15; Si27 7.61 9.34 13.90; Si31 7.65 13.21 13.88; Si32 11.43 13.26 13.77; Bi145 6.91 11.26 15.61", "the path's end": "Si3 8.27 15.13 15.01; Si4 10.65 15.03 15.13; Si11 8.12 7.56 15.35; Si15 12.02 13.29 15.96; Si16 10.64 11.54 15.20; Si27 7.66 9.37 13.89; Si31 7.59 13.26 13.83; Si32 11.32 13.26 13.64; Bi145 7.95 11.35 15.65"}, "notes_on_the_results": {"doubts": ["The single point of saddle 2 has a force of 0.21 eV/Å, where the run that made its structure had 0.01.", "The program warned of the electronic state or energy of saddle 2 (changed order).", "The program warned of the electronic state or energy of intermediate 2 (changed order)."]}, "run_times": ["relaxations with the learned potential PET-MAD and D3(BJ), 5 runs (145 atoms): 114 to 164 s each on 8 vCPUs (AMD EPYC).", "r²SCAN+rVV10 relaxation in our DFT code, with the learned potential PET-MAD choosing the steps, 10 runs (145 atoms): 224 to 963 s each on 16 vCPUs (AMD EPYC).", "r²SCAN+rVV10 single point in our DFT code, with a search for lower electronic states, 21 runs (145 atoms): 200 to 1,346 s each on 16 vCPUs (AMD EPYC, Intel Xeon).", "search for the step's paths with the learned potential PET-MAD and D3(BJ) (145 atoms): 7,632 s on 16 vCPUs (AMD EPYC).", "r²SCAN+rVV10 search for saddles and their ends in our DFT code, with the learned potential PET-MAD choosing the steps (145 atoms): 30,986 s on 16 vCPUs (Intel Xeon).", "rev-vdW-DF2 single point in our DFT code, with a search for lower electronic states (145 atoms): 172 s on 16 vCPUs (Intel Xeon).", "RPBE single point in our DFT code, with a search for lower electronic states (145 atoms): 103 s on 16 vCPUs (AMD EPYC).", "HSE06-D3(BJ) single point in our DFT code, with a search for lower electronic states (145 atoms): 21 s on one H100.", "rev-vdW-DF2 single points on 6 structures in our DFT code, with a search for lower electronic states (145 atoms): 1,407 s on 16 vCPUs (AMD EPYC).", "RPBE single points on 6 structures in our DFT code, with a search for lower electronic states (145 atoms): 1,784 s on 16 vCPUs (Intel Xeon).", "HSE06-D3(BJ) single points on 6 structures in our DFT code, with a search for lower electronic states (145 atoms): 126 s on one H100.", "r²SCAN+rVV10 force constants by finite differences in our DFT code, 7 runs (145 atoms): 1,301 to 2,425 s each on 16 vCPUs (AMD EPYC, Intel Xeon)."]}